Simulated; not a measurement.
{"property": "adsorption energy", "adsorbate": "H2S", "adsorbate_name": "hydrogen sulfide", "adsorbate_formula": "H2S", "surface": "bare TaC(100)", "series": ["Adsorption of the hydrides of Si, P, S and Cl on bare TaC(100), changing the element", "Adsorption of H2S on the bare (100) faces of cubic nitrides and carbides, changing the compound"], "definition": "The energy of the slab with one adsorbate, less those of the relaxed clean slab and the free adsorbate, so that a negative one means binding. It has no zero-point, thermal or spin–orbit term.", "method": "Plane-wave PAW DFT, with a dipole correction and Gaussian smearing of 0.2 eV, extrapolated to none. r²SCAN+rVV10 relaxed the slabs at a cutoff of 570 eV with a shifted 3×3 mesh, and their energies are single points with a shifted 4×4 mesh. rev-vdW-DF2, vdW-DF2 and RPBE each relaxed the lowest structure and its references again, with no search of its own (so a looser form may be lower in it) and with the slab scaled to its own lattice, at 510 eV (570 for vdW-DF2). The free adsorbate is in a box, at Γ with 0.01 eV of smearing. The DFT code's cutoffs are the middle of a smooth edge, and its single points have its search for lower electronic states. The slab's runs have no spin.", "slab": "The slab was cut from the bulk crystal, with 4 atomic layers. The lowest 2 are held at the bulk's places. Its cell has 52 Ta and 52 C, and one adsorbate on one side, which is 0.78 per nm².", "search": "The learned potential PET-MAD with D3 and another learned potential proposed poses from 208 starts and 24 further moves. DFT took a few steps in 10 trials, and went on to relax 5. The search was for the whole molecule, and didn't look for its reactions, whose products may lie much lower. Starts were put in contact, so a barrier may lie between the gas and a structure here.", "known_errors": "Against 5 measured energies of small molecules on RuO₂, IrO₂ and TiN, r²SCAN+rVV10 failed our check. It missed them by 0.47 eV on average (41% of their mean), mostly binding too strongly. The other methods' errors in the energies were 31% in rev-vdW-DF2, 17% in vdW-DF2 and 36% in RPBE. None of those adsorbates had S. Against the RPA on its own structures, on Cu, Ru, Mo and TiN, r²SCAN+rVV10 bound molecules more strongly by 0.42 eV on average (44%, in 38 cases), and atoms and radicals by 0.45 eV (12%, in 17). rev-vdW-DF2 did so by 21% and 13%. In 70 random cases, two searches that were at least as thorough as this one differed by over 0.05 eV in five (by up to 1.2 eV, or about 50%), and in a sixth only one of them found a minimum with the molecule whole. So a lower structure is missed in a few per cent or more. In 25 cases, 1.3 to 2 times the area moved the energy by 0.02 eV on average (1%), and 0.19 at most. On ten metallic faces two more held layers moved CO's and O's energies by 0.06 eV on average (2%), and by 0.13 at most.", "adsorption_energy_eV": {"r²SCAN+rVV10": -0.79, "rev-vdW-DF2": -0.74, "vdW-DF2": -0.53, "RPBE": -0.24}, "agreement": "The 4 functionals agree on the sign. They span 0.55 eV, or 70% of r²SCAN+rVV10's value.", "in_r²SCAN+rVV10": {"geometry": {"about": "A bond here is a distance within 0.4 Å of the sum of two covalent radii, or 0.3 Å with H.", "binding": "Its S is bonded to 1 Ta of the surface.", "bonds_to_the_surface": {"adsorbate S (which had bonds to 2 H) to surface Ta (which had 5 C among its neighbours)": {"ang": [2.7], "bond_index_ICOBI": [0.37]}}, "height_of_its_lowest_S_over_the_outermost_C_and_Ta_ang": 2.66, "its_most_changed_bonds_free_and_adsorbed_ang": {"S–H": [[1.341, 1.349], [1.341, 1.349]]}, "angles_free_and_adsorbed_deg": {"at its bonded S": [[91.9], [92.1]]}, "largest_move_in_the_slab_but_for_H_ang": {"Ta": 0.06}, "shortest_distance_to_its_periodic_images_ang": 9.82}, "parts_of_the_energy_eV": {"straining_the_slab": 0.08, "straining_the_adsorbate": 0.0, "joining_the_two_in_those_shapes": -0.87}, "rVV10's_term_within_the_whole_eV": -0.21, "bader_charges_e": {"net_on_the_adsorbate's_atoms": 0.03, "at_its_closest_bonds_before_and_after": {"adsorbate S (which had bonds to 2 H)": [0.06, 0.0], "surface Ta (which had 5 C among its neighbours)": [1.98, 1.99]}}, "dipole_of_the_free_adsorbate_debye": 1.01, "work_function_clean_and_covered_eV": [3.62, 3.28], "d_band_centre_of_the_clean_site_from_the_fermi_level_eV": {"Ta": 0.38}, "vibrations": {"about": "Harmonic and unscaled. The slab is fixed but for atoms bonded to the adsorbate (unless 6.5 or more times as heavy as their partner), so some modes are partly the slab's. The zero-point change is with all of it fixed. The adsorbed list has only modes with over 12% of their kinetic energy on the adsorbate. Modes against the surface are rough, and those under 100 cm⁻¹ aren't listed.", "free_per_cm": [2717, 2702, 1202], "adsorbed_per_cm": [2629, 2622, 1177, 487, 439, 196, 154], "change_of_zero_point_energy_on_adsorption_eV": 0.07}, "other_relaxed_structures": [{"binding": "It is split into SH (bonded to the surface's Ta) and H (bonded to the surface's C). Within the adsorbate 1 S–H bond opened. Within the slab 7 Ta–C bonds opened and 3 Ta–C and 1 C–C bonds formed.", "energy_from_the_same_zero_eV": 0.06}], "structure": {"about": "In Å, from the slab's nearest atom, with z along the outward normal.", "cell_ang": [[11.354, 0.0, 0.0], [0.0, 11.354, 0.0], [0.0, 0.0, 24.0]], "adsorbate": ["S -0.10 0.07 2.69", "H 0.09 -1.24 2.98", "H 1.19 0.36 2.98"], "nearest_atoms_of_the_slab": ["Ta 0.00 0.00 0.00", "C 2.20 0.44 0.12", "C 0.44 -2.20 0.12", "C -0.44 2.19 0.12", "C -2.19 -0.44 0.12", "Ta -1.75 -2.63 -0.06", "Ta 1.76 2.63 -0.06", "Ta 2.63 -1.76 -0.06", "Ta -2.63 1.76 -0.06", "Ta 4.37 0.87 -0.06"]}}, "as_the_other_functionals_relaxed_it": {"rev-vdW-DF2": {"lattice_longer_by_percent": 0.2, "bond_from_its_S_to_Ta_ang": 2.7}, "vdW-DF2": {"lattice_longer_by_percent": 2.3, "bond_from_its_S_to_Ta_ang": 2.83}, "RPBE": {"lattice_longer_by_percent": 0.9, "bond_from_its_S_to_Ta_ang": 2.8}}, "orbital_levels_from_the_vacuum_eV": {"about": "An empty level within 1.2 eV of the vacuum is left out.", "r²SCAN+rVV10": {"free_adsorbate": {"highest_filled": -6.54}}}, "runs_below": "They are those on the slab with its adsorbate, and any that ran out of memory. The references' had like inputs, and are left out with their warnings. The first steps were stopped after six on purpose, which the DFT code can call a failure.", "run_times": ["run in the DFT code that needed more memory, 13 runs: 141 to 601 s each on 8 vCPUs (AMD EPYC, Intel Xeon).", "relaxations with a learned potential, and not DFT (107 atoms): 12 s on one shared H100.", "search for poses with the learned potential PET-MAD-S 1.6.0 and D3 (107 atoms): 625 s on 16 vCPUs (AMD EPYC).", "r²SCAN+rVV10 first steps from several poses in the DFT code, 3 runs (107 atoms): 1,020 to 1,817 s each on 16 vCPUs (AMD EPYC).", "r²SCAN+rVV10 relaxation, 4 runs (107 atoms): 205 to 1,218 s each on 16 vCPUs (AMD EPYC, Intel Xeon).", "r²SCAN+rVV10 forces at displaced structures, for vibrations, in the DFT code (107 atoms): 3,798 s on 16 vCPUs (AMD EPYC).", "run in the DFT code that needed more memory, 2 runs: 706 to 789 s each on 16 vCPUs (AMD EPYC).", "r²SCAN+rVV10 single point (107 atoms): 457 s on 32 vCPUs (AMD EPYC).", "r²SCAN+rVV10 single point, 2 runs (107 atoms): 723 to 786 s each on 16 vCPUs (AMD EPYC).", "rev-vdW-DF2 relaxation (107 atoms): 327 s on 16 vCPUs (AMD EPYC).", "rev-vdW-DF2 single point (107 atoms): 210 s on 16 vCPUs (AMD EPYC).", "vdW-DF2 relaxation (107 atoms): 613 s on 16 vCPUs (AMD EPYC).", "vdW-DF2 single point (107 atoms): 227 s on 16 vCPUs (AMD EPYC).", "RPBE relaxation (107 atoms): 941 s on 8 vCPUs (AMD EPYC).", "RPBE single point (107 atoms): 271 s on 16 vCPUs (AMD EPYC)."]}